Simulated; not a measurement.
{"formula": "K2ZnSb(SH)S3", "space_group": "P-1", "property": "point defect", "of": {"defect": "H vacancy"}, "method": {"name": "r²SCAN supercell at one k-point, searched from several starting structures in PBEsol, corrected for its size, and set against HSE06's band edges", "program": "VASP 6.6.1, with our DFT code for the band edges and the permittivity, and pydefect 0.10.1 for the correction"}, "notes": ["Charges from +1 to −3 were calculated, in a supercell of 54 atoms whose images lie 10.6 Å apart. There, at one mean-value k-point, away from Γ, VASP relaxed ten defect structures with PBEsol, and then, with r²SCAN, the best at each charge that the defect held. A relaxation stops, often at its first step in the second functional, once it is predicted to gain under 4 meV more in the first or 8 meV in the second, and that gain is counted. One that runs out of steps may have up to 50 meV left. The size correction (after Kumagai and Oba) uses a static permittivity of 6.4 to 9.7 by axis.", "The remaining notes are on the crystal's structure and ground state.", "The gap in r²SCAN is typically 20 to 30% too narrow, by our tests."], "caution": "Some of these results are doubtful; see the notes after them.", "values": {"host_band_gap_eV": 3.69, "stable_charges": null, "transition_levels": null, "formation_energy_with_fermi_level_at_valence_band_top_eV": {"-2": null}, "formation_energy_with_fermi_level_in_mid_gap_eV": null, "growth_for_these_energies": {"chemical_potentials_from_elements_at_0_K_eV": {"H": -0.27}, "in_equilibrium_with": ["solid ZnS from the Materials Project", "solid KSbS₂ from the Materials Project", "solid K₃SbS₄ from the Materials Project"]}}, "structure": {"cell": {"a": 7.101, "b": 7.383, "c": 8.703, "alpha": 78.2, "beta": 89.04, "gamma": 86.51}, "sites": [["K", "2i", 0.205, 0.154, 0.0563], ["K", "2i", 0.268, 0.8866, 0.5828], ["Zn", "2i", 0.2617, 0.6241, 0.2147], ["Sb", "2i", 0.2523, 0.395, 0.6188], ["H", "2i", 0.4009, 0.6319, 0.9069], ["S", "2i", 0.0062, 0.8049, 0.2948], ["S", "2i", 0.2192, 0.6129, 0.9501], ["S", "2i", 0.3041, 0.3216, 0.3589], ["S", "2i", 0.4956, 0.1804, 0.7573]], "relaxed_in": "r²SCAN", "starting_structure": "a calculated one from the Open Quantum Materials Database"}, "ground_state": {"method": "r²SCAN", "program": "our DFT code", "energy_above_hull_meV_per_atom": 0, "magnetic_order": "none"}, "notes_on_the_results": {"notes": ["Aligned by the mean electrostatic potential, HSE06's valence-band top lies 0.36 eV below r²SCAN's, and its conduction-band bottom 0.20 eV above r²SCAN's, whose gap is 3.13 eV with the supercell's settings. These values leave out spin–orbit coupling, which narrows the ground state's gap by 0.03 eV. Unless it is said below, a deep level stays put while those edges move, so its depth changes by that edge's shift.", "At a charge of −1, its nearest S (at first 1.35 Å away) moves about 0.2 Å inwards. At a charge of 0, with one unpaired electron and 78% of the atoms' spin on one S, its nearest S (at first 1.35 Å away) moves about 0.15 Å outwards. At a charge of +1, one S atom nearby moves 1.2 Å, and then has 1 Sb at 2.30 Å. At a charge of −3, its nearest S (at first 1.35 Å away) moves about 0.2 Å inwards, and two Sb have formed a bond of 2.94 Å.", "By these energies the crystal can't form from H₂ at 1000 K and 1 bar (−0.71 eV for H), so the growth that needs the least of that gas is taken, whether or not it is the best.", "The following capture's numbers are only for information, and aren't settled, since the energy of one of its two charges isn't. At a charge of 0 the defect can capture an electron from the conduction-band bottom, which frees 2.49 eV. The atoms then move, by 4.9 amu^½ Å in mass-weighted distance, and give 0.74 eV to phonons, so the emission peaks at 1.75 eV. Of that relaxation, 0.21 eV is the correction for the cell's size, mostly for the ions' polarisation beyond it. The motion and its forces are only those within the cell. By the forces that set off that motion, the phonons' mean energy is 33 meV, and so the Huang–Rhys factor is 22. That makes the band 0.37 eV wide at half its height in the cold, and 0.49 eV at 300 K. The two states' parabolas cross 1.0 eV up, which is the classical barrier to capture without light. Any error in HSE06's gap passes into these energies.", "These further numbers aren't settled. A state at a charge of −2 isn't counted, since a carrier might trap itself more deeply. If it is counted, then by r²SCAN's own states, at +1, 0, −1, −2 and −3, the metastable (−2/−3) lies 0.76 eV below the conduction-band bottom. At a charge of −2 the search for a trapped hole found one that is bound by 2.95 eV, but only 24% of it lies on its leading atom.", "At a charge of −3, but for the move of the conduction-band bottom to HSE06's, electrons are bound hardly more deeply than in the perfect crystal, if at all, and may lie on the host. So that charge isn't counted. Whether a charge more positive than −2 is stable isn't known, since that turns on an energy that this method can't give. Whether a charge more negative than −2 is stable isn't known, since that turns on an energy that this method can't give.", "These numbers aren't settled, and are only for information. The charges that came out stable are +1, 0, −1 and −3. With the Fermi level at the valence-band top, the formation energy came out at 0.12 eV at a charge of +1, 1.25 eV at 0, 2.45 eV at −1, 8.65 eV or less at −2 and 8.90 eV at −3. A bound isn't a run's energy, but that of the next charge with a weakly bound carrier added. Counted from the valence-band top, the runs put the level (+1/0) at 1.13 eV, the level (0/−1) at 1.20 eV and the level (−1/−3) at 3.23 eV. In mid-gap the formation energy came out at 0.61 eV.", "Only the nearest neighbours are listed, so longer bonds may be left out. HSE06 often makes so wide a gap too narrow, by a few tenths of an eV or, in the widest, by over 2 eV, so levels may lie further from one edge or both than is given, and one just inside the true gap may be missed. The edges' error also passes into the formation energies of charged states, and of those with a shallow or localised carrier."], "on_the_method": {"known_error": "This sort of defect wasn't checked systematically, but donors' levels deeper than 0.1 eV were 0.4 eV from measured ones on average, and anion vacancies' 0.6 eV; formation energies were 0.5 eV off for Schottky and Frenkel pairs, nearly all in halides, and a like calculation of neutral oxygen vacancies was 0.8 eV off."}}, "run_times": {"this_property": ["Our DFT code, r²SCAN single point (18 atoms, 24 k-points): 14 s on 4 vCPUs (AMD EPYC).", "Our DFT code, HSE06 single point with band energies (18 atoms, 18 k-points, bands at 5 k-points): 3.5 min on 16 vCPUs (AMD EPYC).", "Our DFT code, r²SCAN single point with band energies (18 atoms, 48 k-points, bands at 4 k-points): 6 s on 16 vCPUs (AMD EPYC).", "Our DFT code, r²SCAN DFPT Γ-point phonons, permittivity and Born charges with their ground state (18 atoms, 24 k-points, further k-points of its own for the field's response): 75 s on 16 vCPUs (AMD EPYC).", "pydefect, finite-size charge corrections, 38 runs: 2 to 5 s each on 4 vCPUs, summing to 1.7 min.", "Its runs, timed or not, include those on the perfect crystal, and any on an element, but not those behind its hull of competing phases."]}}